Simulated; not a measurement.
{"formula": "C16H13N3S2", "space_group": "P2_1", "property": "effective masses", "method": {"name": "r²SCAN+rVV10 without spin–orbit coupling or phonons, as the bare bands' conductivity masses, averaged over each edge's carriers at 300 K", "program": "The DFT code and BoltzTraP2 26.3.1"}, "notes": ["A carrier's mass is the harmonic mean over directions.", "The distance to the next band is the least at one k-point, among the states within 0.1 eV of the edge.", "A density-of-states mass gives the effective density of states at 300 K, and can lie under the conductivity mass where a band isn't parabolic.", "Values are capped at 50 mₑ. A heavier mass is only rough, and the interpolation's noise can make it far too light.", "Coordinates of k are in the reciprocal axes of the conventional cell.", "The remaining notes are on the crystal's structure and ground state.", "In a crystal of molecules, the gap in r²SCAN+rVV10 was typically 35 to 45% narrower than by G₀W₀ in our tests."], "values": {"electron_mass_mₑ": 4.9, "electron_masses_by_direction_mₑ": {"along b": 2.7, "at 2° from a": 4.6, "at 2° from the normal to the ab plane": 45}, "electron_density_of_states_mass_mₑ": 3.7, "effective_density_of_conduction_states_at_300_K_per_cm3": 1.8e+20, "conduction_bottom_at": "Γ", "distance_to_the_next_conduction_band_eV": 0.14, "hole_mass_mₑ": 4.7, "hole_masses_by_direction_mₑ": {"along b": 1.9, "along a": 9.6, "normal to the ab plane": "over 50"}, "hole_density_of_states_mass_mₑ": 4.3, "effective_density_of_valence_states_at_300_K_per_cm3": 2.3e+20, "valence_top_at": "zone-boundary point k = (0, 0, 0.5)", "distance_to_the_next_valence_band_eV": 0.1}, "structure": {"cell": {"a": 7.42, "b": 5.811, "c": 16.033, "beta": 98.52}, "sites": [["C", "2a", 0.121, 0.0191, 0.0963], ["C", "2a", 0.1417, 0.7537, 0.6669], ["C", "2a", 0.1583, 0.0645, 0.0156], ["C", "2a", 0.1708, 0.7071, 0.7527], ["C", "2a", 0.1944, 0.5877, 0.6126], ["C", "2a", 0.1925, 0.8201, 0.1365], ["C", "2a", 0.2503, 0.5, 0.7841], ["C", "2a", 0.2653, 0.9142, 0.9757], ["C", "2a", 0.2757, 0.3785, 0.6436], ["C", "2a", 0.2843, 0.3232, 0.5081], ["C", "2a", 0.3028, 0.3348, 0.7303], ["C", "2a", 0.3036, 0.6687, 0.0972], ["C", "2a", 0.3092, 0.4818, 0.217], ["C", "2a", 0.3172, 0.2134, 0.4277], ["C", "2a", 0.3389, 0.7169, 0.0158], ["C", "2a", 0.3414, 0.2972, 0.2818], ["H", "2a", 0.0382, 0.1371, 0.1264], ["H", "2a", 0.0809, 0.9148, 0.6432], ["H", "2a", 0.1048, 0.2203, 0.9841], ["H", "2a", 0.1318, 0.8358, 0.7955], ["H", "2a", 0.1994, 0.1054, 0.4037], ["H", "2a", 0.2718, 0.4692, 0.8516], ["H", "2a", 0.2308, 0.1713, 0.2687], ["H", "2a", 0.2975, 0.9552, 0.9137], ["H", "2a", 0.3643, 0.1742, 0.7543], ["H", "2a", 0.4491, 0.4874, 0.3843], ["H", "2a", 0.425, 0.6026, 0.9858], ["H", "2a", 0.4343, 0.0965, 0.4417], ["H", "2a", 0.4676, 0.2062, 0.2743], ["N", "2a", 0.3258, 0.234, 0.5825], ["N", "2a", 0.3358, 0.3895, 0.3655], ["N", "2a", 0.3686, 0.4807, 0.1451], ["S", "2a", 0.1697, 0.7146, 0.2356], ["S", "2a", 0.1814, 0.596, 0.5038]], "relaxed_in": "r²SCAN+rVV10", "starting_structure": "a measured one from the Crystallography Open Database"}, "ground_state": {"method": "r²SCAN+rVV10", "program": "dft", "energy_above_hull_meV_per_atom": 204, "magnetic_order": "none"}, "notes_on_the_results": {"notes": ["The valence band comes within 0.02 eV of its top at Γ too.", "Holes, whose edge lies at the zone-boundary point k = (0, 0, 0.5): 1.89 mₑ along b, 9.64 along a and 1300 normal to the ab plane, with a harmonic mean of 4.74. Their band comes within 0.02 eV of that edge at Γ, where the gap counts as direct. Their density-of-states mass, with all bands and valleys, is 4.34 mₑ. At the edge's own wavevector, the next band lies 0.20 eV lower. Among the states within 0.1 eV of the edge, that vertical distance falls to about 0.10 eV.", "The remaining notes are on the crystal's structure and ground state.", "Its volume ends 6% smaller than in the measured structure from which it began. The calculation leaves out thermal and zero-point expansion."], "on_the_method": {"known_error": "We have no test on crystals of molecules or on bands as narrow as its electrons' and holes', whose masses depend strongly on the functional, and whose real carriers often hop as small polarons."}}, "run_times": {"this_property": ["r²SCAN+rVV10 single point with band energies, 6 runs (68 atoms, 18 k-points): from 10 s (bands at 1 k-point) to 5.2 min (bands at 320 k-points) on 16 vCPUs, summing to 13 min.", "BoltzTraP2, band interpolation and Boltzmann transport (68 atoms, 9 bands, 154 irreducible k-points): 4 s on 4 vCPUs (AMD EPYC).", "Together these used 3.5 vCPU-hours."]}}